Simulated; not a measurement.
{"formula": "Y2Mg3Au2", "space_group": "C2/m", "property": "optical response and colour of a metal", "method": {"name": "r²SCAN", "program": "dft", "known_error": "In our tests on 21 metals, its reflectance near 633 nm missed the measured one by 4 percentage points in the median, but by 19 to 28 in copper, TiN and AuAl₂, and in an earlier test by 38 in VN."}, "notes": ["The spectrum is that of independent particles, without local fields or spin–orbit coupling. The free electrons' damping isn't calculated, but taken as 0.1 eV. The transitions between bands are smeared by 0.1 eV, and their lifetimes, which would smooth peaks and dips, are left out.", "A reflectance is a flat surface's at normal incidence, and the colour is that of its mirror reflection in daylight. They and ε are means over polarisations. The film is free-standing and has that mean ε, and the sunlight is AM1.5G. The sphere is far smaller than the wavelength, and a value for a range is a mean over photon energy.", "r²SCAN puts the filled d bands of Au too high, so any transitions from them begin too low, in a true metal by some tenths of an eV.", "The lowest plasmon is taken as the first energy at which ε₁ rises through zero with an ε₂ under 2, or under 5 if that zero is sharp. The strongest peak of energy loss can lie far higher. Over 8 eV ε₁ often grazes zero, so the plasmon can be many eV wide, and another zero could have counted. Its energy hasn't been tested against measurement."], "structure": {"cell": {"a": 10.082, "b": 4.558, "c": 7.399, "beta": 110.99}, "sites": [["Y", "4i", 0.3629, 0, 0.2111], ["Mg", "2a", 0, 0, 0], ["Mg", "4i", 0.1315, 0, 0.4365], ["Au", "4i", 0.3396, 0, 0.7927]], "relaxed_in": "r²SCAN", "starting_structure": "a calculated one from the Alexandria database"}, "values": {"unscreened_plasma_energy_of_free_electrons_eV": 4.03, "least_unscreened_plasma_energy_over_polarisations_eV": 2.39, "polarisation_of_plasmon_and_onset": "in the direction in which the crystal conducts best", "lowest_plasmon_eV": 11.98, "interband_onset_eV": null, "reflectance_percent": {"450 nm": 53, "550 nm": 60, "633 nm": 64, "650 nm": 64}, "permittivity_at_633_nm": {"ε1": -9.6, "ε2": 15}, "interband_ε2": {"0.5 eV": 74, "0.75 eV": 57, "1 eV": 41, "1.25 eV": 27, "1.5 eV": 21, "2 eV": 14, "3 eV": 6.9, "5 eV": 5.6}, "plasmonic_quality_−ε1/ε2_at_633_nm": 0.63, "colour_CIELAB": {"L*": 82, "a*": 1, "b*": 6, "C*": 6}, "sunlight_absorbed_by_an_opaque_piece_percent": 35, "daylight_through_a_10_nm_film_percent": 33, "width_of_hyperbolic_range_eV": 0.0, "absorption_of_a_small_sphere_in_water_um2_per_um3": {"400 to 700 nm": 25, "700 to 1350 nm": 5.3}, "mean_interband_ε2_from_800_to_2500_nm": 42}, "ground_state": {"method": "r²SCAN", "program": "dft", "energy_above_hull_meV_per_atom": 22, "magnetic_order": "none"}, "notes_on_the_results": {"notes": ["The free electrons' plasma energy is 4.03 eV (5.0 along b, 4.3 at 49° from c and 2.4 at 28° from a). The plasmon is given for light polarised in the direction in which the crystal conducts best. That polarisation's ε₁ first rises through zero at 2.98 eV, but with an ε₂ of 6.3 that is too damped to count as a plasmon. The lowest zero that is sharp, or has little loss, is the plasmon at 11.98 eV.", "Up to 8 eV, the mean ε₂ of the transitions between bands has a local peak of 6.1 at 4.7 eV. For light polarised in the direction in which the crystal conducts best, the ε₂ of the transitions between bands is already over 1 at 0.3 eV, the lowest energy that is looked at, so no onset is given. A clear window, in which it stays under 1 just above the plasmon, is looked for only where the plasmon lies under 5 eV.", "At 633 nm, depending on the polarisation, the reflectance runs from 60 to 66%, a contrast of 6 points.", "Between 0.5 and 5 eV, a small sphere of it in water absorbs with its most prominent peak at 3.76 eV, where its cross-section for each volume is 80 μm² per μm³ and ε is −3.3 + 3.6i for the polarisation that absorbs most. The sphere's plasmon needs ε₁ near −3.5 and a small ε₂.", "From 3.67 eV to 6.05 eV, ε₁ is negative for one polarisation and positive for another, and that is the widest of several such stretches. But to count as hyperbolic it has to be larger in size than ε₂ in both, and no such range is 0.05 eV wide. Within that stretch it comes nearest at 4.00 eV, where ε is −2.2 + 3.2i at 12° from a and 2.3 + 6.9i along b."]}, "run_times": {"this_property": ["r²SCAN single point with independent-particle optics (7 atoms, 400 k-points, 200-point k-mesh for the optics, 102 bands, k·p interpolation between the k-points): 91 s on 4 vCPUs (AMD EPYC)."]}}